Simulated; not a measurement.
{"formula": "Ac2PuN4", "space_group": "I4/mmm", "property": "magnetic ground state among collinear orders", "method": {"name": "r²SCAN", "program": "dft", "known_error": "On compounds of Ce, Yb and the actinides in our tests, it told rightly whether a magnet has a net moment or is an antiferromagnet in 29 of 41, and gave moments to 30 of 43 that have no magnetic order."}, "notes": ["The moments are spins alone, and a site's is that within a sphere whose radius is about 0.4 of its atom's shortest bond.", "A label such as N1 counts that element's sites, in the structure's order.", "The values with spin–orbit coupling rest on a further run, with no atom moved and the spins started along c. All the others leave it out. A small change in an actinide's spin doesn't show that the coupling matters little.", "The polarisation is averaged over about 0.1 eV.", "A partly filled 5f shell has several states in r²SCAN, and a calculation can end in one that is up to 0.1 eV per atom above the lowest, with another gap and another ranking of the magnetic orders. In our tests, r²SCAN's volumes for metals with moments on plutonium ran from 6% too small to 10% too large.", "The moments on plutonium are the spins alone, without the orbital moment, which opposes the spin and is usually as large or larger. The real moments on plutonium, and their order, may be quite different, and in many such metals they vanish.", "r²SCAN can give a metal moments that are too large, or that the real one lacks, and can choose the wrong order."], "caution": "Some of these results are doubtful; see the notes after them.", "values": {"magnetic_order": "ferromagnetic", "kind_of_order_is_decided_in_this_method": true, "net_moment_μB_per_formula_unit": 2.0, "magnetisation_T": 0.19, "site_moments_μB": {"Pu": 2.23, "N1": -0.15, "N2": -0.17}, "spin_polarisation_at_fermi_level_percent": 100, "whole_band_gap_of_the_insulating_spin_eV": 1.5, "with_spin_orbit": {"sizes_of_spin_moments_μB": {"Pu": 2.03, "N": 0.13}, "net_spin_moment_μB_per_formula_unit": 1.89}, "without_it_on_the_same_k_points": {"sizes_of_spin_moments_μB": {"Pu": 2.23, "N": 0.16}, "net_spin_moment_μB_per_formula_unit": 2.0}, "list_of_orders": [{"order": "parallel spins", "energy_meV_per_magnetic_atom": 0}, {"order": "spins opposed in none of the Pu–Pu pairs at 4.25 Å and all at 7.32 Å", "energy_meV_per_magnetic_atom": 2.8}, {"order": "spins opposed in all of the Pu–Pu pairs at 4.25 Å and half at 7.32 Å", "energy_meV_per_magnetic_atom": 4.6}, {"order": "spins opposed in half of the Pu–Pu pairs at 4.25 Å and half at 7.32 Å", "energy_meV_per_magnetic_atom": 8.9}]}, "structure": {"cell": {"a": 4.246, "c": 13.356}, "sites": [["Ac", "4e", 0, 0, 0.3539], ["Pu", "2a", 0, 0, 0], ["N", "4c", 0, 0.5, 0], ["N", "4e", 0, 0, 0.1633]], "relaxed_in": "r²SCAN", "starting_structure": "a calculated one from the Alexandria database"}, "ground_state": {"method": "r²SCAN", "program": "dft", "energy_above_hull_meV_per_atom": 4}, "notes_on_the_results": {"notes": ["By their coarse meshes of k-points, the list's energies can be several meV off.", "The pairs that N bridges at over 140° are Pu–N–Pu at 4.25 Å (180°).", "This is the lowest state found from five collinear starts. The list's distances and energies, per Pu, are from rougher runs with fewer k-points, on the structure relaxed from parallel spins. With the full k-points, and relaxed only where that promised a gain, the best other state lies 4.8 meV per Pu higher. The list leaves out the state without moments, which lies at +396.", "It is a half-metal, with its gap in the minority spin. DFT can miss strong correlation in the 5f bands of plutonium, so the real states at the Fermi level may be quite different.", "Spin–orbit coupling takes the ground state's density of states at the Fermi level from 0.27 to 0.44 per eV per atom."]}}